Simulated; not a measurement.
{"formula": "CdZnSe2", "space_group": "I-42d", "property": "point defect", "of": {"defect": "interstitial Cd"}, "method": {"name": "HSE06 supercell at one k-point, with the atoms held where r²SCAN+rVV10 left them after a search in PBEsol, and corrected for its size", "program": "VASP 6.6.1, with our DFT code for the band gap and the permittivities, and pydefect 0.10.1 for the correction", "known_error": "This sort of defect wasn't checked systematically, but donors' levels deeper than 0.1 eV were 0.3 eV from measured ones on average, and anion vacancies' 0.5 eV."}, "notes": ["Charges from +2 to 0 were calculated, in a supercell of 48 atoms whose images lie 11.0 Å apart. There, at one mean-value k-point, away from Γ, VASP relaxed seven defect structures with PBEsol, and then, with r²SCAN+rVV10, the best at each charge that the defect held. A relaxation stops, often at its first step in the second functional, once it is predicted to gain under 4 meV more in the first or 8 meV in the second, and that gain is counted. One that runs out of steps may have up to 50 meV left. The size correction (after Kumagai and Oba) uses a static permittivity of 9.7.", "Only its likeliest places were calculated, so a lower one may have been missed. Only the nearest neighbours are listed, so longer bonds may be left out.", "A shallow level's depth isn't the hybrid's own, since the model takes its mass and permittivity from the study in r²SCAN.", "The remaining notes are on the crystal's structure and ground state.", "The gap in r²SCAN+rVV10 is typically 20 to 30% too narrow, by our tests."], "caution": "Some of these results are doubtful; see the notes after them.", "structure": {"cell": {"a": 5.895, "c": 11.604}, "sites": [["Cd", "4a", 0, 0, 0], ["Zn", "4b", 0, 0, 0.5], ["Se", "8d", 0.278, 0.25, 0.125]], "relaxed_in": "r²SCAN+rVV10", "starting_structure": "a calculated one from the Alexandria database"}, "values": {"host_band_gap_eV": 1.9, "stable_charges": [2, 1, 0], "further_charges_may_be_stable": true, "transition_levels": [{"charges": "+2/+1", "above_valence_band_eV": 1.83, "below_conduction_band_eV": 0.07, "kind": "shallow donor"}, {"charges": "+1/0", "above_valence_band_eV": 1.88, "below_conduction_band_eV": 0.02, "kind": "shallow donor"}]}, "ground_state": {"method": "r²SCAN+rVV10", "program": "our DFT code", "energy_above_hull_meV_per_atom": 4, "magnetic_order": "none"}, "notes_on_the_results": {"notes": ["VASP then ran HSE06 on three of the defect's structures and on the perfect cell, with the atoms held. Those are the states that were stable in r²SCAN or might become so, and the hybrid hasn't tested any other charge. The valence-band top is the perfect cell's highest level, moved by r²SCAN's step from its k-point to the true top, and the gap of 1.9 eV is HSE06's by our DFT code.", "As the Fermi level rises through the gap, the defect's charge goes from +2 to +1, then 0. (+2/+1) is shallow: no deeper state of its electron was found, and a hydrogen-like model with a calculated band mass of 0.12 free-electron masses binds it by roughly 0.07 eV. (+1/0) is shallow: no deeper state of its electron was found, and a hydrogen-like model with a calculated band mass of 0.12 free-electron masses binds it by roughly 0.018 eV. No negative state was found to be stable in the gap.", "Counting from the valence-band top, the study from r²SCAN+rVV10's energies, in the same gap, has (+2/+1) at 1.69 eV; (+1/0) not settled.", "At a charge of +2, it has 4 Se at 2.63 Å, 3 Cd at 3.03 to 3.13 Å and 3 Zn at 3.06 to 3.14 Å.", "No run was made at a negative charge, since the search stops where PBEsol shows no level of the defect's own for more electrons, so such a state isn't ruled out."]}, "run_times": {"this_property": ["Our DFT code, r²SCAN single point, 2 runs (8 atoms): 6 s (75 k-points) and 8 s (200 k-points) on 4 vCPUs (AMD EPYC).", "Our DFT code, r²SCAN single point with band energies, 3 runs (8 atoms): from 6 s (75 k-points, bands at 3 k-points) to 10 s (5×5×5 k-mesh, bands at 4 k-points) on 4 vCPUs (AMD EPYC), summing to 26 s.", "Our DFT code, HSE06 single point (8 atoms, 75 k-points): 26 s on 16 vCPUs (AMD EPYC).", "Our DFT code, r²SCAN DFPT Γ-point phonons, permittivity and Born charges with their ground state (8 atoms, 147 k-points, further k-points of its own for the field's response): 54 s on 16 vCPUs (AMD EPYC).", "pydefect, finite-size charge corrections, 9 runs: 2 to 3 s each on 4 vCPUs (AMD EPYC), summing to 21 s.", "Its runs, timed or not, include those on the perfect crystal, and the semilocal search for the defect's structures."]}}